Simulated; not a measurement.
{"formula": "TaON", "space_group": "P2_1/c", "property": "point defect", "of": {"defect": "C on N's site"}, "method": {"name": "HSE06 supercell at one k-point, with the atoms relaxed from where r²SCAN left them after a search in PBEsol, and corrected for its size, with r²SCAN's changes of energy in a larger supercell of 192 atoms", "program": "VASP 6.6.1, with our DFT code for the band gap and the permittivities, and pydefect 0.10.1 for the correction", "known_error": "Only two deep acceptors' levels were checked, which were 0.06 and 0.13 eV deeper than measured; those tests had no larger supercell and no relaxation in the hybrid."}, "notes": ["Charges from +3 to −1 were calculated, in a supercell of 96 atoms whose images lie 10.4 Å apart. There, at one mean-value k-point, away from Γ, VASP relaxed 41 defect structures with PBEsol, and then, with r²SCAN, the best at each charge that the defect held. A relaxation stops, often at its first step in the second functional, once it is predicted to gain under 4 meV more in the first or 8 meV in the second, and that gain is counted. One that runs out of steps may have up to 50 meV left. The size correction (after Kumagai and Oba) uses a static permittivity of 19 to 33 by axis.", "In such a compound of Ta, HSE06's gap may be too wide as well as too narrow, and the levels' depths err with it.", "The remaining notes are on the crystal's structure and ground state.", "The gap in r²SCAN is typically 20 to 30% too narrow, by our tests."], "caution": "Some of these results are doubtful; see the notes after them.", "values": {"host_band_gap_eV": 3.15, "stable_charges": null, "transition_levels": [{"charges": "+3/+2", "above_valence_band_eV": 1.4, "below_conduction_band_eV": 1.75}, {"charges": "+2/-1", "above_valence_band_eV": null, "below_conduction_band_eV": null}]}, "structure": {"cell": {"a": 4.972, "b": 5.035, "c": 5.186, "beta": 99.64}, "sites": [["Ta", "4e", 0.207, 0.0453, 0.2839], ["O", "4e", 0.4378, 0.1742, 0.653], ["N", "4e", 0.0557, 0.744, 0.5211]], "relaxed_in": "r²SCAN", "starting_structure": "a measured one from the Crystallography Open Database"}, "ground_state": {"method": "r²SCAN", "program": "our DFT code", "energy_above_hull_meV_per_atom": 0, "magnetic_order": "none"}, "notes_on_the_results": {"notes": ["VASP then relaxed the perfect cell and six of the defect's structures in HSE06, on the same lattice. The perfect cell's atoms moved by up to 0.01 Å, which gained 0.03 eV, and the defect's structures were given the same moves beforehand. The valence-band top is the perfect cell's highest level, moved by r²SCAN's step from its k-point to the true top. The gap of 3.15 eV is HSE06's by our DFT code on r²SCAN's structure, plus the 0.03 eV by which relaxing widened it at the cell's k-point. These values leave out spin–orbit coupling, which hardly changes the ground state's gap.", "The study in r²SCAN has these doubts. The closed shell at a charge of +1 came out unstable beside a stable open one, from whose structure it wasn't started. So a lower form or spin of it may have been missed, and its energy and levels aren't settled. That charge may be the lowest in mid-gap, so the energy there isn't settled. The hybrid started only from its structures, so a level beside a charge of +1 isn't settled here either.", "With r²SCAN, VASP also relaxed the states that are stable or nearly so in a larger supercell, of 192 atoms whose images lie 13.1 Å apart, and corrected them likewise. That changed their energies by +0.23 eV at +3, +0.13 eV at +2, +0.05 eV at +1, +0.03 eV at 0 and −0.02 eV at −1. HSE06 wasn't run in that cell, and its energies at those charges are given the same changes.", "As the Fermi level rises through the gap, the defect's charge seems to go from +3 to +2, then −1. (+3/+2) lies 1.40 eV above the valence-band top and 1.75 eV below the conduction-band bottom. (+2/−1) isn't settled, and came out 1.56 eV above the valence-band top and 1.59 eV below the conduction-band bottom. It takes more than one electron at once (negative U), and there the charge +1 lies 0.10 eV higher and 0 lies 0.44 eV higher.", "Counting from the valence-band top, the study from r²SCAN's energies, in HSE06's gap of 3.12 eV on r²SCAN's structure, has (+3/+2) at 1.36 eV; (+2/−1) at 1.50 eV. Not all of that study's levels are settled.", "At a charge of −1, it has 4 Ta at 2.04 to 2.12 Å and 1 O at 2.55 Å, where N had 4 Ta at 2.05 to 2.17 Å and 1 O at 2.49 Å. At a charge of +2, with one unpaired electron and 68% of the atoms' spin on one C, one N and one Ta, it has 1 N at 1.43 Å, 2 Ta at 2.12 Å and 1 O at 2.56 Å, where N had 4 Ta at 2.05 to 2.17 Å and 1 O at 2.49 Å (of which 2 Ta are now 2.36 to 2.49 Å away), and lies 0.4 Å off the site. At a charge of +3, it has 1 N at 1.32 Å, 2 Ta at 2.13 Å and 1 O at 2.59 Å, where N had 4 Ta at 2.05 to 2.17 Å and 1 O at 2.49 Å (of which 2 Ta are now 2.57 Å away), and lies 0.5 Å off the site.", "The defect's own relaxation in HSE06 gained 0.02 eV at +3, 0.01 eV at +2, 0.01 eV at +1, 0.02 eV at 0 and 0.00 eV at −1.", "The following capture's numbers are only for information, and aren't settled, since one of its two states isn't counted as stable. At a charge of 0 the defect can capture an electron from the conduction-band bottom, which frees 2.02 eV. The atoms then move, by 1.8 amu^½ Å in mass-weighted distance, and give 0.64 eV to phonons, so the emission peaks at 1.38 eV. Of that relaxation, 0.17 eV is the correction for the cell's size, mostly for the ions' polarisation beyond it. The motion and its forces are only those within the cell. By the forces that set off that motion, the phonons' mean energy is 63 meV, and so the Huang–Rhys factor is 10. That makes the band 0.47 eV wide at half its height in the cold, and 0.52 eV at 300 K. The two states' parabolas cross 0.74 eV up, which is the classical barrier to capture without light. Any error in HSE06's gap passes into these energies. This capture is at the level (0/−1), 1.13 eV above the valence-band top and 2.02 eV below the conduction-band bottom. That isn't among the levels above, since the state at a charge of 0 misses being stable by 0.44 eV where it comes nearest. In that state, with one unpaired electron and 37% of the atoms' spin on one C, it has 4 Ta at 2.06 to 2.26 Å and 1 O at 2.62 Å, where N had 4 Ta at 2.05 to 2.17 Å and 1 O at 2.49 Å.", "No charge more positive than +3 was calculated, though it may reach one, so a level may be missing. Only the nearest neighbours are listed, so longer bonds may be left out.", "The remaining notes are on the crystal's structure and ground state.", "Only estimates put some other structures of this formula higher, so one may still be lower. They rest partly on a stored DFT result in ABINIT's r²SCAN, shifted by a fit to the scale of our DFT code's r²SCAN, and partly on a structure that a learned potential relaxed, and DFT didn't."]}, "run_times": {"this_property": ["Our DFT code, r²SCAN single point (12 atoms, 80 k-points): 8 s on 4 vCPUs (AMD EPYC).", "Our DFT code, HSE06 single point with band energies (12 atoms, 80 k-points, bands at 5 k-points): 49 s on 16 vCPUs (AMD EPYC).", "Our DFT code, r²SCAN single point with band energies (12 atoms, 160 k-points, bands at 4 k-points): 14 s on 4 vCPUs (AMD EPYC).", "Our DFT code, r²SCAN DFPT Γ-point phonons, permittivity and Born charges with their ground state (12 atoms, 120 k-points, further k-points of its own for the field's response): 18 s on 16 vCPUs (AMD EPYC).", "pydefect, finite-size charge corrections, 57 runs: 2 to 4 s each on 4 vCPUs (AMD EPYC), summing to 2.6 min.", "Its runs, timed or not, include those on the perfect crystal, and the semilocal search for the defect's structures."]}}